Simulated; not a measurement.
{"material": "amorphous Zr₅₄Ti₂₁Fe₁₈Ni₇", "nominal_atomic_percent": {"Fe": 18.0, "Ni": 7.0, "Ti": 21.0, "Zr": 54.0}, "how_its_cells_were_made": "The learned potential PET-OMat-S 1.0 cooled 6 melts of about 100 atoms (starting temperature 1600 to 1800 K) at 12 to 14 K/ps, with its pressure corrected to DFT's, to 45% of their starting temperature, and then to 300 K in a few ps. VASP, in r²SCAN at one k-point, with collinear spin from a ferromagnetic start, then relaxed each glass's atoms and volume at 0 K. So fast a quench leaves more disorder than a real glass has, and the composition may really crystallise or unmix.", "cell": "Number 1 of 5. One cell's values scatter about the glass's.", "atoms_in_the_cell": {"Fe": 18, "Ni": 7, "Ti": 21, "Zr": 54}, "structure": {"method": "A learned potential's quench, relaxed in r²SCAN by VASP.", "cubic_cell_side_angstrom": 12.343, "positions_angstrom": {"Fe": [[8.4, 6.36, 8.03], [10.46, 8.75, 10.52], [5.64, 10.59, 12.23], [2.54, 8.01, 11.22], [9.96, 0.14, 0.18], [3.51, 8.25, 8.83], [5.89, 3.78, 8.16], [10.91, 8.86, 3.54], [6.29, 10.02, 5.2], [7.04, 1.82, 10.18], [4.15, 1.69, 3.74], [7.01, 6.98, 10.69], [9.75, 2.44, 9.15], [0.34, 5.58, 8.59], [11.5, 2.73, 0.21], [2.66, 1.6, 9.6], [5.74, 11.88, 6.83], [6.0, 9.48, 7.8]], "Ni": [[8.67, 11.94, 2.31], [10.83, 8.2, 0.79], [1.62, 11.2, 1.58], [0.24, 12.32, 5.86], [12.02, 7.1, 6.71], [10.53, 4.62, 3.92], [5.21, 4.26, 3.8]], "Ti": [[9.26, 6.93, 11.43], [9.14, 7.55, 2.35], [0.39, 10.67, 3.79], [9.28, 12.18, 10.28], [2.02, 0.86, 3.55], [7.32, 7.89, 6.36], [10.66, 7.25, 8.63], [7.32, 4.88, 6.43], [5.2, 5.54, 1.79], [10.46, 10.35, 1.93], [2.2, 6.54, 7.17], [6.96, 7.33, 0.72], [0.32, 5.11, 5.58], [10.72, 10.33, 8.88], [4.46, 0.19, 11.05], [8.69, 9.6, 4.23], [5.3, 8.89, 10.57], [4.4, 11.87, 4.72], [5.02, 1.4, 8.58], [9.17, 2.37, 11.63], [2.35, 6.16, 9.83]], "Zr": [[7.26, 0.17, 4.59], [4.83, 5.95, 11.28], [5.46, 2.49, 5.77], [6.39, 2.28, 2.52], [4.59, 5.7, 5.73], [11.15, 9.64, 6.18], [2.26, 5.82, 0.62], [11.98, 0.5, 1.76], [3.38, 3.9, 8.09], [8.42, 9.83, 12.09], [12.01, 6.51, 2.91], [2.67, 10.47, 11.53], [10.74, 0.75, 7.43], [3.39, 9.69, 3.4], [7.34, 4.36, 0.33], [3.85, 10.94, 8.56], [5.53, 6.59, 8.41], [8.39, 10.83, 6.93], [1.47, 3.71, 11.05], [4.89, 2.98, 11.11], [7.19, 0.45, 0.17], [4.26, 8.68, 6.12], [0.54, 2.98, 8.01], [8.96, 2.75, 5.13], [10.38, 4.97, 0.93], [7.88, 4.99, 3.36], [12.06, 2.31, 4.87], [1.05, 8.76, 1.52], [11.74, 1.31, 10.46], [7.78, 1.66, 7.71], [1.9, 1.12, 12.23], [9.84, 6.78, 5.3], [6.7, 11.51, 9.6], [6.52, 10.36, 2.37], [4.1, 12.24, 1.63], [6.18, 7.55, 3.69], [9.53, 2.27, 2.28], [0.56, 3.53, 2.24], [7.75, 4.47, 9.71], [1.07, 11.92, 8.93], [2.87, 6.36, 3.29], [12.27, 7.01, 11.38], [4.28, 8.33, 1.04], [11.88, 10.58, 11.59], [0.94, 8.78, 8.93], [10.3, 12.18, 4.39], [2.64, 1.07, 6.57], [1.26, 8.12, 4.89], [10.92, 4.44, 10.23], [3.59, 3.15, 1.62], [1.89, 10.46, 6.35], [2.57, 3.52, 4.77], [10.25, 4.4, 7.31], [8.11, 8.74, 9.22]]}}, "density": {"method": "The volume that VASP's r²SCAN gave after the learned potential's quench.", "known_error": "Against 31 measured amorphous metals it was 3% high on average, and its root-mean-square error in a change was 9%.", "g_per_cm3": 6.49}}